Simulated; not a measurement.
{"formula": "LiCuO", "space_group": "I4/mmm", "property": "effective masses", "method": {"name": "r²SCAN without spin–orbit coupling or phonons, as the bare bands' conductivity masses, averaged over each edge's carriers at 300 K", "program": "The DFT code and BoltzTraP2 26.3.1", "known_error": "We have no test on bands as narrow as its holes', whose masses depend strongly on the functional, and whose real carriers often hop as small polarons, while in our tests the electrons' masses of 12 semiconductors were 8% off HSE06's."}, "notes": ["A carrier's mass is the harmonic mean over directions.", "The distance to the next band is the least at one k-point, among the states within 0.1 eV of the edge.", "Coordinates of k are in the reciprocal axes of the conventional cell.", "The remaining notes are on the crystal's structure and ground state.", "r²SCAN puts Cu's and Ag's filled d levels too high, so such a compound's gap is typically 0.8 to 1.5 eV too narrow, and can close."], "values": {"electron_mass_mₑ": 0.63, "electron_masses_by_direction_mₑ": {"in the ab plane": 0.66, "along c": 0.58}, "electron_density_of_states_mass_mₑ": 0.98, "effective_density_of_conduction_states_at_300_K_per_cm3": 2.4e+19, "conduction_bottom_at": "near k = (0, 0, 0.58)", "distance_to_the_next_conduction_band_eV": 1.2, "hole_mass_mₑ": 3.3, "hole_masses_by_direction_mₑ": {"in the ab plane": 3.2, "along c": 3.6}, "hole_density_of_states_mass_mₑ": 3.0, "effective_density_of_valence_states_at_300_K_per_cm3": 1.3e+20, "valence_top_at": "zone-boundary point k = (1, 0, 0)", "distance_to_the_next_valence_band_eV": 0.48}, "structure": {"cell": {"a": 8.394, "c": 3.824}, "sites": [["Li", "8i", 0.3518, 0, 0], ["Cu", "8h", 0.3412, 0.3412, 0], ["O", "8j", 0.1904, 0.5, 0]], "relaxed_in": "r²SCAN", "starting_structure": "a measured one from the Crystallography Open Database"}, "ground_state": {"method": "r²SCAN", "program": "dft", "energy_above_hull_meV_per_atom": 0, "magnetic_order": "none"}, "run_times": {"this_property": ["r²SCAN single point with band energies, 3 runs (12 atoms, 81 k-points): from 5 s (bands at 1 k-point) to 11 s (bands at 102 k-points) on 4 vCPUs (AMD EPYC), summing to 23 s.", "r²SCAN single point with band energies, 3 runs (12 atoms, 81 k-points): from 8 s (bands at 320 k-points) to 9 s (bands at 220 k-points) on 16 vCPUs (AMD EPYC), summing to 25 s.", "BoltzTraP2, band interpolation and Boltzmann transport (12 atoms, 3 bands, 330 irreducible k-points): 6 s on 4 vCPUs (AMD EPYC).", "Together these used 8.6 vCPU-minutes."]}}